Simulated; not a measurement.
{"formula": "BaFe2As2", "space_group": "I4/mmm", "property": "vacancy", "of": {"defect": "As vacancy", "charge": 0}, "method": {"name": "r²SCAN supercell, relaxed in a fixed cell", "program": "dft", "known_error": "In 25 pure metals the vacancy's energy was 0.3 eV from the measured one on average and up to 1.1 eV off; no alloy or metallic compound was checked, and of magnetic compounds only two oxides, whose O vacancies were 0.3 and 0.9 eV too high."}, "notes": ["It is in an antiferromagnetic supercell of 60 atoms that repeats every 11.2 Å.", "In the compound the chemical potential of As is at most its element's, and wherever it is lower, the vacancy costs less by as much.", "The remaining notes are on the crystal's structure and ground state.", "In square sheets of Fe in tetrahedra, r²SCAN gives moments that are too large, and often a gap. Real crystals with such sheets are mostly metals, with smaller moments or, as in FeSe and LiFeAs, no magnetic order.", "r²SCAN can give a metal moments that are too large, or that the real one lacks, and can choose the wrong order."], "caution": "The crystal's structure or ground state is in some doubt; see the notes after the results.", "values": {"formation_energy_with_its_atom_put_in_its_element_eV": 3.58, "the_same_with_no_atom_moved_eV": 3.73, "element_as": "black As (space group Cmce, not its usual form)", "change_of_net_moment_muB": 0.0}, "structure": {"cell": {"a": 4.039, "c": 13.194}, "sites": [["Ba", "2a", 0, 0, 0], ["Fe", "4d", 0, 0.5, 0.25], ["As", "4e", 0, 0, 0.3546]], "relaxed_in": "r²SCAN", "starting_structure": "a measured one from the Crystallography Open Database"}, "ground_state": {"method": "r²SCAN", "program": "dft", "energy_above_hull_meV_per_atom": 0, "magnetic_order": "antiferromagnetic"}, "notes_on_the_results": {"notes": ["Relaxing moves the nearest atoms: 4 Fe by 0.12 Å inwards.", "A learned potential (PET-OMat) gave DFT its first guess, and found no other low minimum by pushing the atoms around this vacancy.", "The remaining notes are on the crystal's structure and ground state.", "Its volume ends 5% larger than in the measured structure from which it began, which is beyond the usual error.", "In its magnetic order, a distortion strains the crystal by up to 2.2%, which is averaged out in the structure that is given."]}, "run_times": {"this_property": ["The learned potential PET-OMat, relaxations of a supercell with a vacancy (59 atoms, 1 defect position): 37 s on 16 vCPUs (AMD EPYC).", "r²SCAN relaxation in a fixed cell, 2 runs (16 k-points, spin-polarised): 1.8 min (59 atoms, 5 steps) and 2.5 min (60 atoms, 4 steps) on 16 vCPUs.", "r²SCAN single point, 3 runs (spin-polarised): from 17 s (10 atoms, 768 k-points) to 9.7 min (59 atoms, 128 k-points) on 16 vCPUs, summing to 12 min.", "r²SCAN single point (10 atoms, 96 k-points, spin-polarised): 17 s on 4 vCPUs (Intel Xeon).", "Together these used 4.6 vCPU-hours.", "Its runs, timed or not, include those on the perfect crystal, but not any shared ones behind its element's energy."]}}